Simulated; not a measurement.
{"formula": "Bi2CdNpO8", "space_group": "Cmmm", "property": "orbital make-up of the electronic states", "method": {"name": "r²SCAN, with Löwdin's projections of the states", "program": "our DFT code", "known_error": "In our tests on 61 crystals, our DFT code and VASP agreed within 0.05 eV on a centre and 1 point on a share nine times in ten, but another choice of orbitals often changes a share by 10 to 60% of itself, and typically moves a centre by 0.1 eV, or by 0.3 for an early metal's d and 0.7 for a metal's p."}, "notes": ["Our DFT code projects the states on free atoms' orbitals, made orthogonal by Löwdin's method, and our own script averages over energy, so counts and shares are approximate.", "A shell's centre is the mean energy of the middle 80% of its filled states, over all its element's atoms, and its marks are the means around their 10% and 90% points. Its count includes its share of the bonds, so a formally empty shell has one too.", "What a shell has below the lowest energy that is counted, as in the 2s bands of N, O and F, is left out, so its count can be short.", "In our tests against measurement (in arXiv:1505.05245 and arXiv:2007.11150), r²SCAN put the d states of Zn and Cd 1.6 to 3.2 eV too high.", "Energies are from the Fermi level, and states are counted down to −12 eV, or −17 for Bi 6s and Cd 4d. A shell may have gaps between its marks, so its centre is a mean and needn't be a level. Weight in a distant band can pull a mark far out, and the centre too.", "In reality the 5f states of Np are much changed by spin–orbit coupling and by correlation, which are left out, so their figures are only a rough guide.", "Densities of states are of both spins, and are converged to about 5%, except beside narrow peaks and in dips. Those at the Fermi level are averaged over about 0.1 eV, so beside a steep edge they take in its tail.", "The rest of the states lies in shells that aren't named, such as most elements' outer s, or in no orbital, as between the atoms. Most metals' empty p shells aren't projected on, so their neighbours' counts and shares take in part of that weight.", "The d shell of Np is wide enough to take in part of the neighbours' states, so its weight in the filled states and at the Fermi level can be too high.", "These states are calculated without spin–orbit coupling, which would split Bi 6p.", "The remaining notes are on the crystal's structure and ground state.", "A partly filled 5f shell has several states in r²SCAN, and a calculation can end in one that is up to 0.1 eV per atom above the lowest, with another gap and another ranking of the magnetic orders.", "The ground state's moments on neptunium are the spins alone, without the orbital moments that spin–orbit coupling brings. The real moments on neptunium, and their order, may be quite different, or they may vanish.", "r²SCAN can give a metal moments that are too large, or that the real one lacks, and can choose the wrong order."], "caution": "The crystal's structure or ground state is in some doubt; see the notes after the results.", "values": {"filled_shells": {"Bi 6s": {"electrons_per_atom": 1.5, "centre_eV": -9.0, "lower_mark_eV": -11.2, "upper_mark_eV": -1.1}, "Bi 6p": {"electrons_per_atom": 1.1, "centre_eV": -4.87, "lower_mark_eV": -6.0, "upper_mark_eV": -3.1}, "Cd 4d": {"electrons_per_atom": 9.9, "centre_eV": -7.31, "lower_mark_eV": -7.5, "upper_mark_eV": -5.8}, "Np 6d": {"electrons_per_atom": 1.6, "centre_eV": -4.39, "lower_mark_eV": -6.2, "upper_mark_eV": -2.8}, "Np 5f": {"electrons_per_atom": 3.6, "centre_eV": -2.23, "lower_mark_eV": -4.4, "upper_mark_eV": -0.7}, "O 2p": {"electrons_per_atom": 4.8, "centre_eV": -3.29, "lower_mark_eV": -5.9, "upper_mark_eV": -1.7}}, "states_at_the_fermi_level_per_eV_per_atom": 0.14, "mean_states_per_eV_per_atom_in_ranges_from_the_fermi_level": {"−1.5 to 0 eV": 0.19, "−0.3 to 0 eV": 0.11, "0 to 0.3 eV": 0.18, "0 to 1.5 eV": 0.19}, "shares_at_the_fermi_level_percent": {"O 2p": 51, "Bi 6s": 22, "Np 5f": 20, "Np 6d": 2, "Bi 6p": 1, "the rest": 5}, "states_at_the_fermi_level_per_eV_per_atom_of_its_element": {"Bi 6s": 0.18, "Bi 6p": 0.008, "Cd 4d": 0.003, "Np 6d": 0.026, "Np 5f": 0.33, "O 2p": 0.11}}, "structure": {"cell": {"a": 7.127, "b": 7.175, "c": 6.954}, "sites": [["Bi", "4k", 0, 0, 0.2463], ["Cd", "2b", 0.5, 0, 0], ["Np", "2c", 0.5, 0, 0.5], ["O", "4g", 0.19, 0, 0], ["O", "4h", 0.1972, 0, 0.5], ["O", "8n", 0, 0.3106, 0.2822]], "relaxed_in": "r²SCAN", "starting_structure": "a calculated one from the Alexandria database"}, "ground_state": {"method": "r²SCAN", "program": "our DFT code", "energy_above_hull_meV_per_atom": 74, "magnetic_order": "ferromagnetic", "kind_of_order_is_decided_in_this_method": false}, "notes_on_the_results": {"notes": ["Within 1.5 eV of the Fermi level the density of states, per eV and atom and averaged over about 0.1 eV, is highest (1.00) at the upper end of that range. Unaveraged, it is under 0.002, as in a gap or a very light band, from about +1.07 to +1.27 eV.", "The remaining notes are on the crystal's structure and ground state.", "The magnetic order is undecided, since the lowest states are too close to rank with confidence.", "r²SCAN puts the filled 5f levels of neptunium too high and the empty ones too low, which can close a gap, and then makes its magnetic order unreliable. Such salts are usually insulators, so the real crystal may well have a gap."]}, "run_times": {"this_property": ["Our DFT code, r²SCAN single point with density of states, 2 runs (12 atoms, 1,690-point k-mesh for the density of states, spin-polarised): 56 s (245 k-points) and 2.2 min (968 k-points) on 16 vCPUs (Intel Xeon)."]}}